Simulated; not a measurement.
{"formula": "La2Co2Ga2N", "space_group": "C2/m", "property": "relaxed structure and formation energy", "method": {"name": "r²SCAN", "program": "dft", "known_error": "On magnetic metals in our tests, it missed measured formation enthalpies by 0.08 eV per atom and volumes by 2% on average. Its competing phases and elements may have used any of our builds. Put on one zero, their energies agreed within 0.13 meV per atom in nine of ten, but about one magnetic run in fifty ended in another state."}, "notes": ["The hull is built from a list of measured and predicted phases of these elements, in the same method. Most of those were relaxed by a learned potential and then loosely by DFT, which in a few left the potential's cell as it was.", "In our tests the cohesive energies of 22 transition metals missed by 0.4 eV per atom on average, and a compound carries its elements' errors in proportion.", "The states at the Fermi level are averaged over about 0.1 eV.", "Our list of phases has no other structure of this formula, so none was compared.", "r²SCAN can give a metal moments that are too large, or that the real one lacks, and can choose the wrong order.", "r²SCAN puts the magnetic metals Cr, Fe and Co too low in energy beside many of their compounds, so this crystal's energy above the hull may be too high."], "caution": "Some of these results are doubtful; see the notes after them.", "structure": {"cell": {"a": 11.436, "b": 4.063, "c": 7.225, "beta": 129.48}, "sites": [["La", "4i", 0.4497, 0, 0.1794], ["Co", "4i", 0.1882, 0, 0.2931], ["Ga", "4i", 0.1759, 0, 0.6162], ["N", "2a", 0, 0, 0]], "relaxed_in": "r²SCAN", "before_relaxation": {"source": "a calculated one from the Alexandria database", "space_group": "C2/m", "cell": {"a": 10.91, "b": 4.113, "c": 7.128, "beta": 124.75}, "sites": [["La", "4i", 0.4434, 0, 0.1882], ["Co", "4i", 0.1846, 0, 0.2381], ["Ga", "4i", 0.1872, 0, 0.5925], ["N", "2a", 0, 0, 0]]}}, "values": {"formation_energy_eV_per_atom": -0.651, "energy_above_hull_meV_per_atom": 138, "cohesive_energy_eV_per_atom": 4.62, "band_gap_eV": 0.0, "states_at_fermi_level_per_eV_per_atom": 0.34, "unenhanced_sommerfeld_coefficient_mJ_per_K2_per_mol_of_atoms": 0.8, "density_g_per_cm3": 7.04, "volume_Å3_per_atom": 18.51, "magnetic_order": "antiferromagnetic", "kind_of_order_is_decided_in_this_method": true, "net_moment_μB_per_formula_unit": 0.0, "dimensions_of_bonding": 3, "is_polar": false, "nearest_neighbours_Å": {"Co–N": 1.82, "Co–Ga": 2.38, "La–N": 2.66}, "neighbours": {"La": "2 N at 2.66 Å (99° apart), 6 Co at 3.06 to 3.57 Å, 6 Ga at 3.19 to 3.53 Å and 6 La (1 at 3.44 and 5 at 4.00 to 4.08 Å)", "Co": "1 N at 1.82 Å, 3 Ga (2 at 2.38 and 1 at 2.43 Å), 5 La (2 at 3.06, 2 at 3.38 and 1 at 3.41 Å) and 2 Co at 3.11 Å", "Ga": "3 Co (2 at 2.38 and 1 at 2.43 Å), 5 La (1 at 3.19, 2 at 3.22 and 2 at 3.33 Å) and 1 Ga at 3.23 Å", "N": "2 Co at 1.82 Å (180° apart) and 4 La at 2.66 Å [NCo₂La₄ octahedron, angles 81 to 99°]"}, "lowest_mixture_of_other_formulas": [{"formula": "LaGa2", "space_group": "P6/mmm", "share_of_atoms": 0.429, "formation_energy_eV_per_atom": -0.819, "structure_is_from": "the Materials Project"}, {"formula": "LaN", "space_group": "I4mm", "share_of_atoms": 0.286, "formation_energy_eV_per_atom": -1.531, "structure_is_from": "our own calculations"}, {"formula": "Co", "share_of_atoms": 0.286}], "energy_above_that_mixture_meV_per_atom": 138}, "notes_on_the_results": {"notes": ["DFT reaches this structure both by itself and after a learned potential has taken the relaxation's first steps. No distortion of lower symmetry was looked for, except any that an order of spins or orbitals brings, so the crystal may be unstable against one.", "The formation energy is relative to double hcp La, ferromagnetic fcc Co (lower in r²SCAN than its usual form), α-Ga and N₂ molecules.", "The LaN in the mixture lies 12 meV per atom below a measured form, which is in space group Fm-3m (COD 1537959).", "In its magnetic order, a distortion strains the crystal by up to 0.6% and shifts atoms by up to 0.03 Å, which is averaged out in the structure that is given."]}, "run_times": {"relaxation_and_ground_state": ["The learned potential PET-OMat, first guess at the structure, which DFT may not use (7 atoms): 15 s on 4 vCPUs (AMD EPYC).", "r²SCAN single point, 3 runs (7 atoms): from 13 s (72 k-points, spin-polarised) to 18 s (360 k-points, light settings) on 4 vCPUs (AMD EPYC), summing to 44 s.", "r²SCAN single point, 18 runs (spin-polarised): from 10 s (7 atoms, 360 k-points, light settings) to 60 s (14 atoms, 384 k-points) on 16 vCPUs (AMD EPYC), summing to 5.9 min.", "r²SCAN relaxation, 6 runs (spin-polarised): from 17 s (7 atoms, 120 k-points, 8 steps) to 61 s (14 atoms, 180 k-points, 7 steps) on 16 vCPUs, summing to 3.8 min.", "r²SCAN single point with band energies (14 atoms, 384 k-points, bands at 482 k-points, spin-polarised): 1.8 min on 16 vCPUs (Intel Xeon).", "Together these used 3.1 vCPU-hours."]}}